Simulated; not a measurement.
{"formula": "Ge5Se6", "space_group": "C2/m", "property": "surface energy and work function", "of": {"face": "(1 0 -1)", "termination": "Ge5Se6, with Ge5Se6 at 2.74 Å beneath it as cut"}, "method": {"name": "r²SCAN on a slab", "program": "dft", "known_error": "In our r²SCAN tests, work functions were 0.2 eV too low on average and up to 0.7 (37 faces of 16 crystals), and five elements' mean surface energies within 21% of measurement; compounds' are untested."}, "notes": ["The surface stress is rough: in our test on one face of a metal, it went from 0.8 to 1.9 N/m with the mesh and the thickness.", "The cut breaks 10.9 Ge–Se (2.73 to 2.75 Å) bonds per nm², for the two new faces together.", "The slab is bare and stoichiometric. A learned potential (PET-OMat) chose its cut and starting positions, from which r²SCAN relaxed it. A reconstruction may have been missed, and no other thickness was tried."], "caution": "Some of these results are doubtful; see the notes after them.", "structure": {"cell": {"a": 6.703, "b": 11.729, "c": 6.752, "beta": 109.16}, "sites": [["Ge", "2a", 0, 0, 0], ["Ge", "4g", 0, 0.3206, 0], ["Ge", "4h", 0, 0.1548, 0.5], ["Se", "4i", 0.2404, 0, 0.7431], ["Se", "8j", 0.2434, 0.1685, 0.2447]], "relaxed_in": "r²SCAN", "starting_structure": "a calculated one from the Alexandria database", "slab": {"atoms": 44, "thickness_A": 11.0, "surface_cell": {"a": 7.8, "b": 11.73, "gamma": 90.0}}}, "values": {"surface_energy_J_per_m2": 0.14, "work_function_eV": 5.01, "tensile_surface_stress_averaged_over_directions_N_per_m": 0.1, "outer_atoms_move_out_from_slab_middle_A": {"Se": {"least": 0.01, "greatest": 0.41}, "Ge": {"least": -0.49, "greatest": 0.03}}}, "ground_state": {"method": "r²SCAN", "program": "dft", "energy_above_hull_meV_per_atom": 113, "magnetic_order": "none"}, "notes_on_the_results": {"notes": ["The surface energy is so low that long-range dispersion forces, which r²SCAN lacks, may add much to it.", "The atoms of so soft a crystal can stay where the learned potential left them, with forces under the limit, so the outer atoms' moves are unsure."]}, "run_times": {"this_property": ["The learned potential PET-OMat, first guess at the structure, which DFT may not use (11 atoms): 8 s on 4 vCPUs (AMD EPYC).", "The learned potential PET-OMat, screening and relaxations of candidate slabs, 3 runs (at most 112 atoms): from 55 s (1 face) to 7.7 min (17 faces) on 16 vCPUs (AMD EPYC), summing to 9.9 min.", "r²SCAN relaxation in a fixed cell, 4 runs (44 atoms, cell with vacuum): from 91 s (20 k-points, 8 steps) to 6.7 min (20 k-points, 16 steps) on 16 vCPUs (AMD EPYC), summing to 12 min.", "r²SCAN single point, 2 runs: 2.7 min (44 atoms, 35 k-points, cell with vacuum) and 3.8 min (11 atoms, 840 k-points) on 4 vCPUs.", "r²SCAN single point, 4 runs: from 75 s to 2.4 min (both of those: 44 atoms, 35 k-points, cell with vacuum) on 16 vCPUs (AMD EPYC), summing to 6.4 min.", "r²SCAN single point (11 atoms, 840 k-points): 4 s on one H100 GPU.", "Together these used 7.9 vCPU-hours and 4 s of an H100.", "These runs were for 4 cuts of its faces together."]}}